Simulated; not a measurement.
{"material": "Re on CdZnTe₂(110)", "family": "semiconductors under one contact", "design": {"semiconductor": "CdZnTe2", "face": "(110)", "contact": "Re"}, "name": "Re on CdZnTe₂(110)", "semiconductor": "CdZnTe2", "semiconductor_face": "(110)", "contact": "Re", "contact_structure": "hcp", "contact_space_group": "P6_3/mmc", "spin": "none, so any magnetic order is left out", "terminating_element": null, "segregated_element": null, "method": "Periodic cells of alternating semiconductor and contact, each with two interfaces and its own orientation of the contact, which takes the strain. The learned potential PET-MAD chose each cell's endings and arrangement. Our DFT code then relaxed all but the semiconductor's middle in r²SCAN (PAW, 480 eV). A barrier joins r²SCAN's Fermi level to the bulk's HSE06 band edges through the electrostatic potential in that middle, with spin–orbit coupling in the valence edge. It and the interface energy are means of the cell's two interfaces. The interface energy is against the bulk semiconductor and the strained contact, whose strain energy is the learned potential's, at the chemical potentials given, which are in the middle of any range that is left free, and against the pure element for any added atoms. That with no reservoir has each cell at the potentials that favour it least, of those that the two crystals allow with the difference between the two mixed elements held as given. A relaxation has settled once its forces are under 0.12 eV/Å and the next step promises under 0.03 eV, or once they are under 0.35 eV/Å and two steps have gained under 0.03 eV.", "check_against_measurements": {"summary": "The calculated electron barriers were compared with 84 published values, for cleanly laid metals and a few silicides on 16 semiconductors, and their difference between two semiconductors under one contact was 0.42 eV off (root mean square), or 0.38 eV without two partly finished cases. Diamond, SiC, GaN and ZnO were then set aside, as their barriers had been 0.6 to 1.2 eV off in separate checks of changing the contact, and on the other eleven it was 0.30 eV off, against 0.58 eV for predicting none, with barriers that were 0.16 eV too low on average, and nearly 0.4 eV on ZnS, ZnTe and CdTe. The difference between two contacts on one III–V crystal was worse than predicting none, and so was that between two nitrides or other such compounds on Si or Ge. On Ge, counting a later comparison, six of the seven contacts that were calculated under 0.35 eV measure 0.49 to 0.60. The ordered alloys, InAs, GaSb, AlSb, AlP, BP, BAs, BeTe, CdSe, the polar faces of CdS, compound contacts on any of these but Si and Ge, hole barriers, interface energies and the effect of changing the face are unchecked.", "properties": {"electron barrier": {"bar": "missed, with an error in a change of 0.42 eV, against a bar of 0.40 and 1.50 for predicting no change, once two partly finished cases are counted", "least_change_taken_as_resolved": "0.45 eV"}}, "failed": {"a barrier's change between two contacts on one III–V crystal": "an error in a change of 0.22 eV, against a bar of 0.40 and 0.17 for predicting no change", "a barrier's change between two nitrides or other such compounds on Si or Ge": "an error in a change of 0.36 eV, against a bar of 0.40 and 0.26 for predicting no change"}}, "notes": ["every interface is clean and at 0 K; the search lets the outer 3 to 4 Å of each crystal mix, which for a reactive metal can take up most or all of the contact, as that may be only 11 Å thick", "the search is short and can miss the lowest arrangement, and the barriers have no image lowering or band bending", "the k-mesh is shifted to leave out the zone's centre, so states at a band's very edge aren't sampled; a negative barrier means that the Fermi level lies in the band, and its size is rough", "VASP supplied the band edges' small steps from the k-mesh to the true extrema, and the spin–orbit shift", "the two mixed elements' chemical potentials differ as the energies of formation of CdTe and ZnTe do, or as nearly as the contact allows", "CdZnTe₂ is an ordered crystal, which stands for the alloy with equal parts", "a parent compound's calculated gap is 0.2 to 0.4 eV too narrow, so this crystal's is probably narrower than the real alloy's"], "caution": "Some of these results are doubtful; see the notes after them.", "electron_barrier_eV": 0.78, "hole_barrier_eV": 0.69, "hse06_band_gap_eV": 1.48, "interface_energy_J_per_m2": 1.79, "interface_energy_with_no_reservoir_J_per_m2": 2.05, "values_are": "means over the cells", "cells_without_a_result": 0, "barrier_standard_error_eV": 0.32, "barrier_standard_error_is": "from the difference between a cell's two interfaces", "chemical_potentials_against_the_elements_eV": {"Cd": -0.56, "Zn": -0.56, "Te": -0.56, "Re": 0.0}, "cells": [{"contact_face": "(10-11)", "contact_strains_percent": [5.5, -3.2], "area_angstrom2": 57.0, "formula": "Cd12Re56Te30Zn13", "electron_barrier_eV": 0.88, "hole_barrier_eV": 0.59, "interface_energy_J_per_m2": 1.87, "rough_electron_barriers_at_the_semiconductors_upper_and_lower_faces_from_the_field_in_its_middle_eV": [1.53, 0.24], "k_mesh": [4, 4, 1], "largest_force_eV_per_angstrom": 0.082, "relaxation_settled": true, "thickest_mixed_layer_angstrom": 0.0, "contact_atoms": 56, "contact_atoms_over_3.6_angstrom_from_the_semiconductors": 40, "structure_from_the_learned_potential": {"lattice_angstrom": [[0.0, 6.376, 0.0], [-8.936, 0.0, 0.0], [0.406, 0.763, 44.272]], "species": ["Re", "Re", "Re", "Re", "Re", "Re", "Re", "Re", "Re", "Re", "Re", "Re", "Re", "Re", "Re", "Re", "Zn", "Te", "Zn", "Te", "Te", "Te", "Te", "Te", "Cd", "Cd", "Zn", "Te", "Zn", "Te", "Te", "Cd", "Te", "Cd", "Zn", "Te", "Zn", "Te", "Te", "Cd", "Te", "Cd", "Zn", "Te", "Zn", "Te", "Te", "Cd", "Te", "Cd", "Zn", "Te", "Zn", "Te", "Te", "Cd", "Te", "Cd", "Zn", "Zn", "Te", "Te", "Cd", "Te", "Te", "Cd", "Te", "Te", "Zn", "Te", "Te", "Re", "Re", "Re", "Re", "Re", "Re", "Re", "Re", "Re", "Re", "Re", "Re", "Re", "Re", "Re", "Re", "Re", "Re", "Re", "Re", "Re", "Re", "Re", "Re", "Re", "Re", "Re", "Re", "Re", "Re", "Re", "Re", "Re", "Re", "Re", "Re", "Re", "Re", "Re", "Re"], "cartesian_positions_angstrom": [[-3.039, 0.657, -17.277], [-7.476, 3.87, -17.26], [-0.791, 5.441, -17.247], [-5.215, 2.29, -17.216], [-6.975, 0.145, -16.944], [-0.292, 1.756, -16.894], [-2.576, 3.383, -16.885], [-4.765, 4.949, -16.861], [-7.057, 2.173, -15.26], [-0.366, 3.74, -15.161], [-4.814, 0.591, -15.154], [-2.556, 5.411, -15.086], [-2.183, 1.588, -15.022], [0.03, 0.004, -14.977], [-6.675, 4.812, -14.874], [-4.451, 3.212, -14.804], [-7.049, 0.423, -13.26], [-2.24, 3.491, -13.17], [-4.749, 5.23, -13.084], [-7.821, 3.347, -12.946], [-1.446, 0.27, -12.798], [-4.872, 1.609, -12.47], [-4.506, 4.971, -10.232], [-8.876, 5.076, -9.92], [-6.722, 3.345, -9.79], [-2.185, 3.479, -9.8], [-4.468, -0.028, -7.854], [-6.686, 1.431, -7.812], [-8.954, 0.033, -7.718], [-2.263, 1.475, -7.869], [-4.468, 4.912, -5.585], [-6.702, 3.188, -5.585], [-8.936, 4.912, -5.585], [-2.234, 3.188, -5.585], [-4.468, 0.0, -3.351], [-6.702, 1.464, -3.351], [-8.936, 0.0, -3.351], [-2.234, 1.464, -3.351], [-4.468, 4.912, -1.117], [-6.702, 3.188, -1.117], [-8.936, 4.912, -1.117], [-2.234, 3.188, -1.117], [-4.468, 0.0, 1.117], [-6.702, 1.464, 1.117], [-8.936, 0.0, 1.117], [-2.234, 1.464, 1.117], [-4.468, 4.912, 3.351], [-6.702, 3.188, 3.351], [-8.936, 4.912, 3.351], [-2.234, 3.188, 3.351], [-4.468, 0.0, 5.585], [-6.702, 1.464, 5.585], [-8.936, 0.0, 5.585], [-2.234, 1.464, 5.585], [-4.45, 4.9, 7.766], [-6.693, 3.177, 7.841], [-8.945, 4.892, 7.786], [-2.233, 3.12, 7.909], [-0.143, 0.094, 9.945], [-4.297, 0.097, 9.938], [-6.695, 1.36, 10.032], [-2.218, 1.622, 10.254], [-6.723, 3.614, 11.683], [-4.159, 4.585, 11.803], [-0.294, 4.708, 11.993], [-3.367, 4.952, 14.36], [-7.128, 0.205, 14.438], [-0.858, 2.048, 14.451], [-0.653, 5.024, 14.58], [-4.086, 1.528, 14.881], [-6.648, 3.437, 14.907], [-8.944, 0.408, 16.484], [-4.504, 3.631, 16.624], [-2.232, 2.043, 16.712], [-6.707, 5.302, 16.763], [-8.635, 3.099, 16.767], [-6.338, 1.49, 16.781], [-1.916, 4.722, 16.894], [-4.141, 6.205, 16.982], [-8.647, 5.083, 18.599], [-6.412, 3.461, 18.604], [-4.195, 1.908, 18.632], [-1.934, 0.311, 18.61], [-8.19, 1.382, 18.866], [-1.447, 3.017, 18.983], [-5.898, 6.191, 19.031], [-3.698, 4.556, 19.017], [-6.03, 1.834, 20.759], [-8.247, 3.39, 20.716], [-1.541, 5.014, 20.754], [-3.771, 0.225, 20.761], [-7.782, 6.043, 21.046], [-1.054, 1.269, 21.057], [-3.301, 2.843, 21.07], [-5.532, 4.457, 21.072], [-7.88, 1.681, 22.823], [-1.17, 3.278, 22.82], [-3.411, 4.865, 22.823], [-5.644, 0.092, 22.828], [-0.662, 5.934, 23.167], [-2.893, 1.147, 23.173], [-5.128, 2.747, 23.175], [-7.37, 4.333, 23.149], [-0.774, 1.568, 24.922], [-3.002, 3.161, 24.929], [-5.237, 4.766, 24.936], [-7.485, -0.031, 24.906], [-2.529, 5.779, 25.24], [-4.753, 1.023, 25.252], [-6.977, 2.616, 25.242], [-0.286, 4.203, 25.239]]}, "structure_relaxed_in_r2scan": {"lattice_angstrom": [[0.0, 6.376, 0.0], [-8.936, 0.0, 0.0], [0.386, 0.674, 44.371]], "species": ["Re", "Re", "Re", "Re", "Re", "Re", "Re", "Re", "Re", "Re", "Re", "Re", "Re", "Re", "Re", "Re", "Zn", "Te", "Zn", "Te", "Te", "Te", "Te", "Te", "Cd", "Cd", "Zn", "Te", "Zn", "Te", "Te", "Cd", "Te", "Cd", "Zn", "Te", "Zn", "Te", "Te", "Cd", "Te", "Cd", "Zn", "Te", "Zn", "Te", "Te", "Cd", "Te", "Cd", "Zn", "Te", "Zn", "Te", "Te", "Cd", "Te", "Cd", "Zn", "Zn", "Te", "Te", "Cd", "Te", "Te", "Cd", "Te", "Te", "Zn", "Te", "Te", "Re", "Re", "Re", "Re", "Re", "Re", "Re", "Re", "Re", "Re", "Re", "Re", "Re", "Re", "Re", "Re", "Re", "Re", "Re", "Re", "Re", "Re", "Re", "Re", "Re", "Re", "Re", "Re", "Re", "Re", "Re", "Re", "Re", "Re", "Re", "Re", "Re", "Re", "Re", "Re"], "cartesian_positions_angstrom": [[-2.963, 0.771, -17.35], [-7.409, 3.989, -17.268], [-0.74, 5.551, -17.26], [-5.167, 2.37, -17.25], [-7.025, 0.208, -17.068], [-0.347, 1.828, -17.041], [-2.627, 3.453, -16.952], [-4.808, 5.019, -16.987], [-7.093, 2.182, -15.346], [-0.391, 3.754, -15.275], [-4.83, 0.6, -15.244], [-2.54, 5.478, -15.184], [-2.216, 1.621, -15.089], [0.026, 0.176, -15.018], [-6.718, 4.902, -14.943], [-4.523, 3.23, -14.854], [-7.061, 0.511, -13.237], [-2.264, 3.58, -13.278], [-4.774, 5.277, -13.127], [-7.833, 3.414, -13.058], [-1.457, 0.315, -12.831], [-4.844, 1.607, -12.462], [-4.48, 4.955, -10.22], [-8.847, 5.04, -9.975], [-6.677, 3.362, -9.691], [-2.171, 3.475, -9.776], [-4.457, -0.049, -7.864], [-6.687, 1.395, -7.789], [-8.965, -0.012, -7.762], [-2.255, 1.458, -7.866], [-4.468, 4.912, -5.585], [-6.702, 3.188, -5.585], [-8.936, 4.912, -5.585], [-2.234, 3.188, -5.585], [-4.468, 0.0, -3.351], [-6.702, 1.464, -3.351], [-8.936, 0.0, -3.351], [-2.234, 1.464, -3.351], [-4.468, 4.912, -1.117], [-6.702, 3.188, -1.117], [-8.936, 4.912, -1.117], [-2.234, 3.188, -1.117], [-4.468, 0.0, 1.117], [-6.702, 1.464, 1.117], [-8.936, 0.0, 1.117], [-2.234, 1.464, 1.117], [-4.468, 4.912, 3.351], [-6.702, 3.188, 3.351], [-8.936, 4.912, 3.351], [-2.234, 3.188, 3.351], [-4.468, 0.0, 5.585], [-6.702, 1.464, 5.585], [-8.936, 0.0, 5.585], [-2.234, 1.464, 5.585], [-4.453, 4.901, 7.764], [-6.694, 3.172, 7.851], [-8.939, 4.893, 7.788], [-2.233, 3.135, 7.897], [-0.134, 0.129, 9.92], [-4.27, 0.116, 9.918], [-6.682, 1.37, 10.058], [-2.202, 1.643, 10.243], [-6.75, 3.669, 11.649], [-4.161, 4.575, 11.773], [-0.325, 4.739, 12.004], [-3.347, 4.933, 14.341], [-7.092, 0.234, 14.441], [-0.827, 2.037, 14.489], [-0.618, 4.978, 14.608], [-4.093, 1.513, 14.9], [-6.641, 3.428, 14.93], [-8.895, 0.374, 16.514], [-4.443, 3.664, 16.63], [-2.198, 2.051, 16.746], [-6.702, 5.309, 16.749], [-8.623, 3.099, 16.824], [-6.283, 1.518, 16.801], [-1.882, 4.82, 16.923], [-4.128, 6.181, 16.996], [-8.574, 5.086, 18.664], [-6.353, 3.474, 18.65], [-4.15, 1.888, 18.654], [-1.887, 0.316, 18.649], [-8.224, 1.37, 18.848], [-1.494, 3.02, 18.96], [-5.98, 6.166, 18.995], [-3.793, 4.518, 19.052], [-5.964, 1.828, 20.764], [-8.195, 3.388, 20.749], [-1.48, 5.032, 20.782], [-3.717, 0.225, 20.764], [-7.853, 6.045, 21.07], [-1.138, 1.271, 21.072], [-3.371, 2.845, 21.085], [-5.624, 4.427, 21.092], [-7.791, 1.698, 22.857], [-1.083, 3.297, 22.849], [-3.337, 4.88, 22.854], [-5.555, 0.107, 22.85], [-0.778, 5.912, 23.179], [-2.999, 1.131, 23.191], [-5.241, 2.715, 23.187], [-7.48, 4.313, 23.157], [-0.734, 1.542, 24.925], [-2.942, 3.162, 24.978], [-5.184, 4.744, 24.973], [-7.433, -0.048, 24.926], [-2.617, 5.757, 25.262], [-4.839, 0.992, 25.268], [-7.076, 2.595, 25.262], [-0.382, 4.192, 25.266]]}}, {"contact_face": "(0001)", "contact_strains_percent": [6.8, 1.2], "area_angstrom2": 114.0, "formula": "Cd24Re112Te55Zn28", "electron_barrier_eV": 0.68, "hole_barrier_eV": 0.8, "interface_energy_J_per_m2": 1.71, "depth_of_the_deepest_atom_whose_bonding_differs_from_the_bulks_angstrom": 4.3, "k_mesh": [4, 2, 1], "largest_force_eV_per_angstrom": 0.104, "relaxation_settled": true, "thickest_mixed_layer_angstrom": 0.0, "contact_atoms": 112, "contact_atoms_over_3.6_angstrom_from_the_semiconductors": 80, "structure_from_the_learned_potential": {"lattice_angstrom": [[4.468, 6.376, 0.0], [-13.403, 6.376, 0.0], [-0.028, 1.914, 44.483]], "species": ["Re", "Re", "Re", "Re", "Re", "Re", "Re", "Re", "Re", "Re", "Re", "Re", "Re", "Re", "Re", "Re", "Re", "Re", "Re", "Re", "Re", "Re", "Re", "Re", "Re", "Re", "Re", "Re", "Re", "Re", "Re", "Re", "Zn", "Te", "Zn", "Te", "Zn", "Te", "Te", "Zn", "Te", "Te", "Cd", "Te", "Te", "Te", "Cd", "Te", "Cd", "Cd", "Zn", "Te", "Zn", "Te", "Zn", "Te", "Zn", "Te", "Te", "Cd", "Te", "Cd", "Te", "Cd", "Te", "Cd", "Zn", "Te", "Zn", "Te", "Zn", "Te", "Zn", "Te", "Te", "Cd", "Te", "Cd", "Te", "Cd", "Te", "Cd", "Zn", "Te", "Zn", "Te", "Zn", "Te", "Zn", "Te", "Te", "Cd", "Te", "Cd", "Te", "Cd", "Te", "Cd", "Zn", "Te", "Zn", "Te", "Zn", "Te", "Zn", "Te", "Te", "Cd", "Te", "Cd", "Te", "Cd", "Te", "Cd", "Zn", "Te", "Zn", "Te", "Zn", "Te", "Zn", "Te", "Cd", "Te", "Cd", "Cd", "Te", "Te", "Te", "Cd", "Te", "Zn", "Te", "Te", "Zn", "Zn", "Te", "Zn", "Te", "Re", "Re", "Re", "Re", "Re", "Re", "Re", "Re", "Re", "Re", "Re", "Re", "Re", "Re", "Re", "Re", "Re", "Re", "Re", "Re", "Re", "Re", "Re", "Re", "Re", "Re", "Re", "Re", "Re", "Re", "Re", "Re", "Re", "Re", "Re", "Re", "Re", "Re", "Re", "Re", "Re", "Re", "Re", "Re", "Re", "Re", "Re", "Re", "Re", "Re", "Re", "Re", "Re", "Re", "Re", "Re", "Re", "Re", "Re", "Re", "Re", "Re", "Re", "Re", "Re", "Re", "Re", "Re", "Re", "Re", "Re", "Re", "Re", "Re", "Re", "Re", "Re", "Re", "Re", "Re"], "cartesian_positions_angstrom": [[-4.416, 10.192, -16.818], [-10.867, 5.831, -16.791], [-6.109, 4.583, -16.8], [-3.299, 5.402, -16.787], [-5.276, 7.389, -16.781], [-2.476, 8.169, -16.778], [-7.243, 9.391, -16.761], [-4.154, 2.582, -16.762], [-8.054, 6.621, -16.752], [2.269, 6.984, -16.728], [-0.557, 6.169, -16.733], [-1.379, 3.382, -16.725], [1.43, 4.186, -16.711], [-9.171, 11.358, -16.708], [-10.024, 8.614, -16.709], [0.579, 1.432, -16.704], [-4.084, 8.604, -14.779], [-5.967, 10.624, -14.743], [-4.961, 5.745, -14.748], [-5.794, 2.971, -14.75], [-9.685, 6.933, -14.71], [-0.199, 4.58, -14.709], [2.627, 5.369, -14.697], [-12.431, 6.194, -14.687], [0.661, 7.342, -14.681], [-7.676, 5.014, -14.695], [-3.006, 3.752, -14.689], [-6.78, 7.739, -14.646], [-2.174, 6.547, -14.597], [-1.122, 1.797, -14.566], [1.762, 2.582, -14.526], [-8.761, 9.77, -14.532], [-9.298, 5.293, -12.552], [-6.844, 9.438, -12.554], [-3.552, 5.292, -12.543], [-6.435, 6.059, -12.531], [-0.751, 6.162, -12.48], [-2.62, 8.386, -12.5], [-2.889, 2.204, -12.471], [-9.174, 11.471, -12.479], [-9.905, 8.348, -12.452], [0.439, 1.342, -12.428], [1.546, 4.531, -12.268], [-0.111, 5.125, -10.114], [-9.053, 4.958, -9.932], [-4.309, 4.894, -9.945], [-6.71, 3.382, -9.88], [-9.36, 11.135, -9.844], [-2.102, 3.175, -9.756], [-6.945, 9.857, -9.527], [-9.144, 6.546, -7.684], [-6.733, 7.756, -7.773], [-4.433, 6.422, -7.759], [-2.205, 7.864, -7.83], [-13.209, 6.398, -7.801], [-11.223, 8.055, -8.006], [0.04, 6.429, -7.738], [-2.154, 1.376, -7.725], [-8.936, 4.912, -5.585], [-6.702, 9.564, -5.585], [-4.468, 4.912, -5.585], [-6.702, 3.188, -5.585], [-8.936, 11.288, -5.585], [2.234, 3.188, -5.585], [0.0, 4.912, -5.585], [-2.234, 3.188, -5.585], [-8.936, 6.376, -3.351], [-6.702, 7.841, -3.351], [-4.468, 6.376, -3.351], [-2.234, 7.841, -3.351], [-13.403, 6.376, -3.351], [-11.169, 7.841, -3.351], [0.0, 6.376, -3.351], [-2.234, 1.464, -3.351], [-8.936, 4.912, -1.117], [-6.702, 9.564, -1.117], [-4.468, 4.912, -1.117], [-6.702, 3.188, -1.117], [-8.936, 11.288, -1.117], [2.234, 3.188, -1.117], [0.0, 4.912, -1.117], [-2.234, 3.188, -1.117], [-8.936, 6.376, 1.117], [-6.702, 7.841, 1.117], [-4.468, 6.376, 1.117], [-2.234, 7.841, 1.117], [-13.403, 6.376, 1.117], [-11.169, 7.841, 1.117], [0.0, 6.376, 1.117], [-2.234, 1.464, 1.117], [-8.936, 4.912, 3.351], [-6.702, 9.564, 3.351], [-4.468, 4.912, 3.351], [-6.702, 3.188, 3.351], [-8.936, 11.288, 3.351], [2.234, 3.188, 3.351], [0.0, 4.912, 3.351], [-2.234, 3.188, 3.351], [-8.936, 6.376, 5.585], [-6.702, 7.841, 5.585], [-4.468, 6.376, 5.585], [-2.234, 7.841, 5.585], [-13.403, 6.376, 5.585], [-11.169, 7.841, 5.585], [0.0, 6.376, 5.585], [-2.234, 1.464, 5.585], [-8.938, 4.908, 7.817], [-6.67, 9.474, 7.904], [-4.476, 4.921, 7.781], [-6.71, 3.207, 7.777], [-8.898, 11.273, 7.843], [2.247, 3.223, 7.778], [-0.016, 4.904, 7.812], [-2.254, 3.192, 7.792], [-4.625, 6.587, 9.844], [-11.118, 7.786, 9.949], [-8.779, 6.435, 10.015], [-2.21, 1.382, 10.0], [0.005, 6.378, 10.021], [-2.243, 7.819, 10.021], [-8.872, 12.726, 10.075], [-6.728, 8.041, 10.286], [-7.007, 3.58, 11.753], [-4.51, 4.921, 11.919], [-2.245, 3.285, 11.989], [-10.877, 9.438, 12.119], [0.176, 4.697, 12.134], [-9.341, 4.985, 12.184], [-8.98, 11.484, 12.575], [-4.559, 5.827, 14.519], [-6.668, 8.126, 14.614], [-8.923, 5.879, 14.646], [-1.702, 6.824, 14.676], [-11.01, 7.966, 14.732], [-7.44, 11.148, 14.748], [0.4, 4.849, 14.77], [-2.31, 2.467, 14.794], [2.999, 5.534, 14.798], [-6.989, 3.742, 14.815], [-10.549, 6.098, 16.782], [-2.124, 8.427, 16.843], [-6.915, 9.663, 16.872], [-1.041, 3.682, 16.895], [-5.043, 7.67, 16.875], [-1.842, 0.871, 16.91], [1.753, 4.522, 16.912], [-7.721, 6.961, 16.89], [-2.973, 5.744, 16.913], [-8.643, 4.14, 16.91], [-0.236, 6.478, 16.942], [-9.731, 8.946, 16.943], [-3.846, 2.928, 16.965], [-5.77, 4.869, 16.955], [0.878, 1.741, 16.968], [-8.868, 11.679, 16.987], [-5.321, 9.292, 18.947], [-6.153, 6.53, 18.958], [-10.882, 7.711, 18.967], [-3.358, 7.322, 18.959], [-1.394, 5.315, 18.978], [-8.092, 8.513, 18.963], [-0.574, 8.108, 18.984], [-8.956, 5.725, 18.957], [-2.225, 2.532, 18.996], [1.408, 6.111, 18.994], [-7.225, 11.326, 18.993], [-7.006, 3.721, 18.986], [0.552, 3.323, 19.009], [-4.178, 4.526, 19.015], [-0.278, 0.544, 19.024], [-10.052, 10.503, 19.031], [1.753, 4.518, 21.226], [0.93, 1.73, 21.205], [-8.843, 11.692, 21.207], [-0.198, 6.502, 21.203], [-1.041, 3.718, 21.217], [-1.879, 0.925, 21.22], [-2.981, 5.722, 21.198], [-3.823, 2.914, 21.198], [-4.946, 7.702, 21.19], [-5.789, 4.909, 21.182], [-2.154, 8.495, 21.195], [-6.893, 9.701, 21.185], [-7.742, 6.906, 21.188], [-8.585, 4.124, 21.169], [-9.693, 8.895, 21.194], [-10.527, 6.122, 21.208], [0.563, 3.334, 23.372], [-0.274, 0.545, 23.37], [-10.048, 10.509, 23.361], [-1.386, 5.326, 23.37], [-2.227, 2.531, 23.38], [1.4, 6.122, 23.384], [-4.182, 4.523, 23.346], [-0.55, 8.107, 23.357], [-6.139, 6.517, 23.338], [-6.98, 3.73, 23.335], [-3.35, 7.312, 23.348], [-8.092, 8.524, 23.34], [-8.928, 5.726, 23.348], [-5.301, 9.312, 23.338], [-10.886, 7.728, 23.378], [-7.255, 11.306, 23.354], [1.761, 4.51, 25.545], [0.903, 1.736, 25.537], [-8.857, 11.688, 25.531], [-0.194, 6.502, 25.541], [-1.034, 3.715, 25.531], [-1.868, 0.92, 25.545], [-2.987, 5.7, 25.515], [-3.831, 2.904, 25.519], [-4.942, 7.701, 25.491], [-5.779, 4.902, 25.494], [-2.152, 8.492, 25.48], [-6.895, 9.704, 25.504], [-7.732, 6.928, 25.485], [-8.571, 4.11, 25.491], [-9.68, 8.924, 25.53], [-10.539, 6.108, 25.51]]}, "structure_relaxed_in_r2scan": {"lattice_angstrom": [[4.468, 6.376, 0.0], [-13.403, 6.376, 0.0], [-0.024, 1.927, 44.492]], "species": ["Re", "Re", "Re", "Re", "Re", "Re", "Re", "Re", "Re", "Re", "Re", "Re", "Re", "Re", "Re", "Re", "Re", "Re", "Re", "Re", "Re", "Re", "Re", "Re", "Re", "Re", "Re", "Re", "Re", "Re", "Re", "Re", "Zn", "Te", "Zn", "Te", "Zn", "Te", "Te", "Zn", "Te", "Te", "Cd", "Te", "Te", "Te", "Cd", "Te", "Cd", "Cd", "Zn", "Te", "Zn", "Te", "Zn", "Te", "Zn", "Te", "Te", "Cd", "Te", "Cd", "Te", "Cd", "Te", "Cd", "Zn", "Te", "Zn", "Te", "Zn", "Te", "Zn", "Te", "Te", "Cd", "Te", "Cd", "Te", "Cd", "Te", "Cd", "Zn", "Te", "Zn", "Te", "Zn", "Te", "Zn", "Te", "Te", "Cd", "Te", "Cd", "Te", "Cd", "Te", "Cd", "Zn", "Te", "Zn", "Te", "Zn", "Te", "Zn", "Te", "Te", "Cd", "Te", "Cd", "Te", "Cd", "Te", "Cd", "Zn", "Te", "Zn", "Te", "Zn", "Te", "Zn", "Te", "Cd", "Te", "Cd", "Cd", "Te", "Te", "Te", "Cd", "Te", "Zn", "Te", "Te", "Zn", "Zn", "Te", "Zn", "Te", "Re", "Re", "Re", "Re", "Re", "Re", "Re", "Re", "Re", "Re", "Re", "Re", "Re", "Re", "Re", "Re", "Re", "Re", "Re", "Re", "Re", "Re", "Re", "Re", "Re", "Re", "Re", "Re", "Re", "Re", "Re", "Re", "Re", "Re", "Re", "Re", "Re", "Re", "Re", "Re", "Re", "Re", "Re", "Re", "Re", "Re", "Re", "Re", "Re", "Re", "Re", "Re", "Re", "Re", "Re", "Re", "Re", "Re", "Re", "Re", "Re", "Re", "Re", "Re", "Re", "Re", "Re", "Re", "Re", "Re", "Re", "Re", "Re", "Re", "Re", "Re", "Re", "Re", "Re", "Re"], "cartesian_positions_angstrom": [[-4.402, 10.198, -16.846], [-10.847, 5.839, -16.834], [-6.089, 4.583, -16.81], [-3.292, 5.409, -16.792], [-5.268, 7.411, -16.812], [-2.454, 8.184, -16.769], [-7.257, 9.39, -16.77], [-4.132, 2.579, -16.784], [-8.047, 6.61, -16.779], [2.25, 6.972, -16.738], [-0.558, 6.181, -16.743], [-1.363, 3.385, -16.747], [1.432, 4.202, -16.738], [-9.188, 11.379, -16.734], [-10.046, 8.606, -16.714], [0.572, 1.411, -16.697], [-4.061, 8.605, -14.789], [-5.967, 10.612, -14.787], [-4.969, 5.758, -14.764], [-5.804, 2.954, -14.732], [-9.667, 6.935, -14.748], [-0.177, 4.579, -14.739], [2.624, 5.335, -14.681], [-12.442, 6.191, -14.716], [0.642, 7.332, -14.682], [-7.679, 5.013, -14.725], [-3.026, 3.737, -14.728], [-6.772, 7.74, -14.676], [-2.189, 6.547, -14.602], [-1.141, 1.791, -14.606], [1.746, 2.62, -14.531], [-8.796, 9.77, -14.545], [-9.298, 5.28, -12.601], [-6.853, 9.513, -12.586], [-3.581, 5.273, -12.568], [-6.475, 6.074, -12.552], [-0.733, 6.29, -12.484], [-2.633, 8.403, -12.461], [-2.879, 2.22, -12.497], [-9.144, 11.477, -12.451], [-9.903, 8.301, -12.483], [0.414, 1.36, -12.445], [1.611, 4.603, -12.218], [-0.148, 5.146, -10.137], [-9.059, 4.979, -9.937], [-4.31, 4.892, -9.941], [-6.716, 3.424, -9.85], [-9.332, 11.101, -9.793], [-2.098, 3.172, -9.768], [-6.908, 9.863, -9.504], [-9.155, 6.548, -7.691], [-6.728, 7.741, -7.766], [-4.429, 6.411, -7.763], [-2.217, 7.873, -7.824], [-13.193, 6.392, -7.814], [-11.225, 8.066, -8.005], [0.026, 6.445, -7.749], [-2.154, 1.372, -7.726], [-8.936, 4.912, -5.585], [-6.702, 9.564, -5.585], [-4.468, 4.912, -5.585], [-6.702, 3.188, -5.585], [-8.936, 11.288, -5.585], [2.234, 3.188, -5.585], [0.0, 4.912, -5.585], [-2.234, 3.188, -5.585], [-8.936, 6.376, -3.351], [-6.702, 7.841, -3.351], [-4.468, 6.376, -3.351], [-2.234, 7.841, -3.351], [-13.403, 6.376, -3.351], [-11.169, 7.841, -3.351], [0.0, 6.376, -3.351], [-2.234, 1.464, -3.351], [-8.936, 4.912, -1.117], [-6.702, 9.564, -1.117], [-4.468, 4.912, -1.117], [-6.702, 3.188, -1.117], [-8.936, 11.288, -1.117], [2.234, 3.188, -1.117], [0.0, 4.912, -1.117], [-2.234, 3.188, -1.117], [-8.936, 6.376, 1.117], [-6.702, 7.841, 1.117], [-4.468, 6.376, 1.117], [-2.234, 7.841, 1.117], [-13.403, 6.376, 1.117], [-11.169, 7.841, 1.117], [0.0, 6.376, 1.117], [-2.234, 1.464, 1.117], [-8.936, 4.912, 3.351], [-6.702, 9.564, 3.351], [-4.468, 4.912, 3.351], [-6.702, 3.188, 3.351], [-8.936, 11.288, 3.351], [2.234, 3.188, 3.351], [0.0, 4.912, 3.351], [-2.234, 3.188, 3.351], [-8.936, 6.376, 5.585], [-6.702, 7.841, 5.585], [-4.468, 6.376, 5.585], [-2.234, 7.841, 5.585], [-13.403, 6.376, 5.585], [-11.169, 7.841, 5.585], [0.0, 6.376, 5.585], [-2.234, 1.464, 5.585], [-8.936, 4.909, 7.807], [-6.675, 9.473, 7.914], [-4.481, 4.914, 7.774], [-6.716, 3.194, 7.799], [-8.892, 11.282, 7.858], [2.249, 3.229, 7.79], [-0.02, 4.9, 7.801], [-2.255, 3.186, 7.806], [-4.647, 6.566, 9.849], [-11.106, 7.796, 9.958], [-8.759, 6.442, 10.003], [-2.221, 1.358, 9.989], [-0.015, 6.361, 10.023], [-2.262, 7.799, 10.029], [-8.868, 12.739, 10.115], [-6.722, 8.051, 10.299], [-7.027, 3.547, 11.784], [-4.536, 4.883, 11.907], [-2.25, 3.289, 11.95], [-10.828, 9.512, 12.088], [0.166, 4.684, 12.117], [-9.325, 5.014, 12.168], [-8.985, 11.546, 12.66], [-4.555, 5.727, 14.554], [-6.649, 8.111, 14.631], [-8.91, 5.923, 14.644], [-1.724, 6.816, 14.698], [-11.057, 8.016, 14.723], [-7.292, 11.122, 14.741], [0.296, 4.783, 14.783], [-2.253, 2.471, 14.78], [2.892, 5.68, 14.793], [-7.026, 3.735, 14.838], [-10.53, 6.127, 16.776], [-2.128, 8.399, 16.887], [-6.945, 9.647, 16.894], [-1.037, 3.688, 16.923], [-5.041, 7.672, 16.88], [-1.818, 0.865, 16.93], [1.757, 4.509, 16.904], [-7.732, 6.968, 16.917], [-2.991, 5.743, 16.929], [-8.649, 4.167, 16.941], [-0.242, 6.46, 16.953], [-9.711, 8.977, 16.896], [-3.823, 2.942, 16.962], [-5.768, 4.858, 16.966], [0.864, 1.749, 16.968], [-8.87, 11.689, 16.986], [-5.313, 9.295, 18.954], [-6.13, 6.561, 18.971], [-10.866, 7.73, 18.938], [-3.355, 7.32, 18.966], [-1.375, 5.347, 18.999], [-8.082, 8.512, 18.999], [-0.56, 8.14, 19.003], [-8.954, 5.749, 18.975], [-2.219, 2.564, 19.0], [1.427, 6.125, 18.991], [-7.226, 11.336, 18.964], [-7.0, 3.724, 18.982], [0.579, 3.352, 19.033], [-4.181, 4.562, 19.032], [-0.274, 0.576, 19.047], [-10.04, 10.508, 19.012], [1.739, 4.497, 21.243], [0.916, 1.699, 21.215], [-8.852, 11.656, 21.218], [-0.202, 6.476, 21.217], [-1.054, 3.69, 21.231], [-1.889, 0.902, 21.236], [-2.997, 5.686, 21.218], [-3.837, 2.884, 21.215], [-4.952, 7.685, 21.206], [-5.796, 4.875, 21.196], [-2.17, 8.471, 21.209], [-6.917, 9.675, 21.197], [-7.744, 6.862, 21.191], [-8.59, 4.095, 21.184], [-9.714, 8.864, 21.213], [-10.542, 6.102, 21.219], [0.584, 3.368, 23.37], [-0.259, 0.569, 23.364], [-10.036, 10.544, 23.355], [-1.381, 5.351, 23.371], [-2.21, 2.569, 23.392], [1.409, 6.161, 23.4], [-4.174, 4.557, 23.347], [-0.542, 8.139, 23.355], [-6.12, 6.546, 23.338], [-6.966, 3.764, 23.33], [-3.334, 7.347, 23.355], [-8.072, 8.556, 23.311], [-8.916, 5.753, 23.343], [-5.289, 9.344, 23.342], [-10.87, 7.749, 23.397], [-7.24, 11.338, 23.346], [1.756, 4.48, 25.524], [0.88, 1.706, 25.527], [-8.863, 11.664, 25.519], [-0.205, 6.475, 25.536], [-1.033, 3.695, 25.523], [-1.886, 0.901, 25.534], [-3.007, 5.678, 25.506], [-3.85, 2.88, 25.496], [-4.959, 7.671, 25.484], [-5.805, 4.885, 25.483], [-2.171, 8.462, 25.477], [-6.896, 9.685, 25.494], [-7.757, 6.906, 25.457], [-8.576, 4.086, 25.482], [-9.684, 8.897, 25.512], [-10.555, 6.079, 25.505]]}}], "notes_on_the_results": {"notes": ["in cell 1 the two interfaces together are rich in the semiconductor's anions, as the search could choose among a face's endings and add atoms; a real contact with fewer to draw on could have another barrier", "at hole barriers under −0.02 eV the Fermi level is inside r²SCAN's own valence band, whose holes may hold the barrier up", "the search could add or remove atoms at the chemical potentials given, as if from a reservoir, and the interface energy includes what that gained; had the two crystals been their only source, with pure elements left over or the alloy's proportions shifted, the same cells would give 2.05 J/m², or less if those elements reacted in turn"]}, "run_times": ["structure search with the learned potential PET-MAD, 3 runs (111 to 232 atoms): 1,039 to 1,276 s each on 16 vCPUs (AMD EPYC).", "r²SCAN relaxation in our DFT code (111 atoms): 380 s on 16 vCPUs (Intel Xeon).", "r²SCAN single point in our DFT code (111 atoms): 700 s on 16 vCPUs (AMD EPYC).", "r²SCAN relaxation in our DFT code (219 atoms): 334 s on 60 vCPUs (Intel Xeon).", "r²SCAN single point in our DFT code (219 atoms): 234 s on 60 vCPUs (Intel Xeon)."]}